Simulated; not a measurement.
{"formula": "Gd2NCl3", "space_group": "Pbcn", "property": "surface energy and band edges", "of": {"face": "(0 1 0)", "termination": "0.5 Cl (out of NCl), with Gd at 2.20 Å, Cl at 2.43 Å, NCl0.5 (out of NCl) at 3.37 Å and Cl at 4.30 Å beneath it as cut"}, "method": {"name": "r²SCAN on a slab, with HSE06 for the band edges that are marked so", "program": "dft", "known_error": "Magnets with a gap are untested, and on ten faces of other crystals ionisation energies were on average 0.8 eV too low in r²SCAN and 0.4 eV off in HSE06, and up to 1.7 and 1.1 too low."}, "notes": ["The slab was started in the crystal's magnetic order, and no other was tried at the face.", "The band edges are the crystal's own, and leave out the face's states in the gap.", "The moments are sizes, for each element's outermost atoms, however deep those lie. Each is within a sphere whose radius is about 0.4 of its atom's shortest bond, so a change in that bond at the face changes the value by that alone.", "The cut isn't flat, but goes round some atoms.", "The cut breaks 14.9 Gd–Cl (2.86 to 2.97 Å) bonds per nm², for the two new faces together.", "The slab's atoms weren't shaken in DFT, so any distortion that orders the orbitals at the face may have been missed. In our tests with a U on six faces whose ions have a choice of orbitals, shaking lowered two surface energies, by 12 and 23%.", "The slab is bare and stoichiometric. A learned potential (PET-OMat, with Tb for Gd) chose its cut and starting positions, from which r²SCAN relaxed it, with its middle held. A reconstruction may have been missed.", "The remaining notes are on the crystal's structure and ground state.", "The gap of a halide in r²SCAN is typically 25 to 35% too narrow, by our tests.", "r²SCAN can choose the wrong magnetic order, or give one to a crystal that really has none."], "caution": "Some of these results are doubtful; see the notes after them.", "values": {"surface_energy_J_per_m2": 0.39, "ionisation_energy_eV": 6.31, "electron_affinity_eV": 2.68, "ionisation_energy_hse06_eV": 6.8, "electron_affinity_hse06_eV": 2.07, "gap_at_face_eV": 3.52, "empty_surface_states_below_conduction_bottom_eV": 0.11, "tensile_surface_stress_averaged_over_directions_N_per_m": 0.3, "outer_atoms_move_out_from_slab_middle_A": {"Cl": -0.21}, "moment_within_spheres_of_topmost_atoms_μB": {"Gd": 6.83}, "their_moment_within_spheres_in_the_crystal_μB": {"Gd": 6.85}}, "structure": {"cell": {"a": 13.065, "b": 6.738, "c": 6.144}, "sites": [["Gd", "8d", 0.0916, 0.1731, 0.0069], ["N", "4c", 0, 0.9905, 0.25], ["Cl", "4c", 0, 0.4992, 0.25], ["Cl", "8d", 0.2198, 0.1382, 0.3928]], "relaxed_in": "r²SCAN", "starting_structure": "a calculated one from the Materials Project", "slab": {"atoms": 72, "thickness_A": 20.2, "surface_cell": {"a": 6.14, "b": 13.06, "gamma": 90.0}}}, "ground_state": {"method": "r²SCAN", "program": "dft", "energy_above_hull_meV_per_atom": 0, "magnetic_order": "antiferromagnetic"}, "notes_on_the_results": {"notes": ["The surface energy isn't converged with thickness, or else the two slabs' spins or orbitals are in different states: a thinner slab gives 0.45 J/m²."]}, "run_times": {"this_property": ["The learned potential PET-OMat, first guess at the structure, which DFT may not use (24 atoms): 12 s on 4 vCPUs (AMD EPYC).", "The learned potential PET-OMat, screening and relaxations of candidate slabs, 4 runs: from 83 s (at most 96 atoms, 1 face) to 10 min (at most 96 atoms, 14 faces) on 16 vCPUs, summing to 17 min.", "r²SCAN relaxation in a fixed cell, 8 runs (spin-polarised, cell with vacuum): from 44 s (24 atoms, 9 k-points, 6 steps) to 2.9 min (72 atoms, 6 k-points, 6 steps) on 16 vCPUs (AMD EPYC), summing to 12 min.", "r²SCAN single point, 14 runs (spin-polarised): from 20 s (24 atoms, 24 k-points) to 2.4 min (72 atoms, 8 k-points, cell with vacuum) on 16 vCPUs (AMD EPYC), summing to 13 min.", "r²SCAN single point (24 atoms, 4 k-points, spin-polarised, cell with vacuum): 31 s on 4 vCPUs (AMD EPYC).", "r²SCAN single point with band energies, 5 runs (spin-polarised): from 12 s (24 atoms, 18 k-points, bands at 1 k-point) to 4.6 min (72 atoms, 8 k-points, bands at 14 k-points, cell with vacuum) on 16 vCPUs (AMD EPYC), summing to 14 min.", "r²SCAN single point with band energies (24 atoms, 12 k-points, bands at 1 k-point, spin-polarised): 36 s on 4 vCPUs (AMD EPYC).", "HSE06 single point with band energies (24 atoms, 12 k-points, bands at 3 k-points, spin-polarised): 49 s on 16 vCPUs (AMD EPYC).", "HSE06 single point, 4 runs (spin-polarised, cell with vacuum): from 49 s (24 atoms, 4 k-points) to 2.1 min (48 atoms, 2 k-points) on 16 vCPUs (AMD EPYC), summing to 6.7 min.", "Together these used 17 vCPU-hours.", "These runs were for 4 cuts of its faces together."]}}